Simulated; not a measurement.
{"title": "On δ-ZnCl₂(100), one Zn atom takes 1 SMe₂", "sort": "ligand addition", "process": "A model of a step in thermal atomic layer etching. Materials and reagents are varied systematically, so this pair needn't be a known or workable etch.", "surface": "δ-ZnCl₂(100). The reacting atom is one of the top Zn atoms, chosen for its low coordination. It starts with 4 Cl as neighbours, of which no Cl is terminal.", "notation": "Each energy is that of its equation's right side less the left, so it's negative where energy is released. What isn't in square brackets is a gas. SMe₂ is dimethyl sulfide.", "series": [{"series": "On chlorides, heavier halides and chlorinated surfaces, a metal atom takes 1 SMe₂", "what_changes": "the surface", "here": "δ-ZnCl₂(100)"}, {"series": "On δ-ZnCl₂(100), one Zn atom takes 1 of a neutral base", "what_changes": "the ligand", "here": "SMe₂"}, {"series": "On δ-ZnCl₂(100), one Zn atom takes one SMe₂ after another", "what_changes": "their number", "here": 1}], "method": {"slab": "The slab was cut from the crystal, at r²SCAN+rVV10's lattice, as a stoichiometric and nonpolar one whose ending the learned potential PET-MAD chose. Both its sides were relaxed in r²SCAN+rVV10 before its lowest atoms were held. For this record DFT relaxed all but the 25 held atoms of the slab's 72 (Zn₂₄Cl₄₈), in a periodic cell of 14.26 by 14.26 Å at 64° (1.82 nm²) that is 30 Å high.", "dft": "Plane-wave PAW DFT in our DFT code, with a cutoff of 570 eV (around which the plane waves fade out), the Γ point alone, Gaussian smearing of 0.02 eV and a dipole correction. Each gas is one molecule in a box, at the same cutoff. Structures were converged on r²SCAN+rVV10's own forces, to 0.03 eV/Å unless a doubt says otherwise, by our optimiser, in which a learned potential only chooses the next point. Each energy is then a single point with a search for lower electronic states, magnetic ones included. The values in HSE06-D3(BJ), rev-vdW-DF2, RPBE and ωB97M-V are such single points on r²SCAN+rVV10's structures, and not those methods' own minima or saddles. RPBE has no dispersion term, so can put a state that dispersion binds, as it does a large adsorbed molecule, far too high. The values on a finer k-mesh are single points on the same structures.", "search": "Each changed surface was searched with the potential PET-MAD-S 1.6, learned from r²SCAN without spin, with D3(BJ) added, in 144 to 960 relaxations from random starts, short hot dynamics, ligands placed anew and hops of anions. Only forms in which every ligand is whole and bonded to the reacting atom, and no other metal atom has moved by over 1.6 Å, were counted. Those counts include a deeper search, from new starts and with more moves of anions, for the surface without its Zn atom and 2 Cl. The vacancy was also searched without the limit on moves. Molecules' shapes and spins were searched with the learned potential OrbMol-v2. DFT relaxed the lowest one or few of each, and its own lowest is given. A lower form may exist.", "crystal": "The bulk crystal is ZnCl₂ in the space group Pna2_1, relaxed in r²SCAN+rVV10, with a 4×3×4 mesh of k-points."}, "known_errors": ["This sort of step hasn't been checked against measurements on surfaces.", "A search with twice the effort and another seed led DFT to a form of one of the changed surfaces over 0.1 eV lower in 11 of 46 repeated cases (by up to 1.33 eV). Those repeats were made without any deeper search. On halides, slabs with 1.5 to 2.1 times the atoms changed 12 cases' energies by 0.076 eV on average (2.1% of their mean size), and by at most 0.22. VASP, on the same structures and where it found the same total moments, changed 26 cases' energies by 0.035 eV on average (1.3% of their mean size), and by at most 0.18. A finer k-mesh changed 24 cases' energies by 0.007 eV on average (0.2% of their mean size), and by at most 0.08.", "With two or more ligands on the atom, one search alone can miss a far lower form. ", "Molecules and crystals passed our check of the changes between like cases, against measured or tabulated enthalpies, which include the vibrations that these energies lack. r²SCAN+rVV10's mean errors, with their shares of the enthalpies' mean size, were 0.17 eV (5%) for 19 sublimations of halides, 0.10 eV (9%) for 13 gaseous dimers and adducts, 0.31 eV (33%) for 9 gas reactions that each exchange two to four F for Cl (half of it from InF₃ alone) and 0.33 eV (35%) for 4 reactions that form gaseous acetylacetonates. In the first two groups its values mostly lie above the enthalpies. On r²SCAN+rVV10's structures the four shares were 4, 8, 50 and 52% in HSE06-D3(BJ); 11, 10, 39 and 46% in rev-vdW-DF2; 43, 42, 41 and 53% in RPBE; 4, 5, 35 and 24% in ωB97M-V.", "Energies are electronic ones, extrapolated to no smearing, with no zero-point, thermal or entropy terms and no spin–orbit coupling. They hold for this slab and coverage, and the slab's size wasn't varied for this case.", "These are differences between minima. No barrier was calculated, nor any decomposition of the ligands, and each gas is the one written molecule, though some would condense or form larger ones."], "values": [{"quantity": "energy to take up the last ligand", "definition": "[the starting surface] + SMe₂ → [the surface with 1 SMe₂ on its Zn atom]", "eV": {"r²SCAN+rVV10": -0.74, "HSE06-D3(BJ)": -0.74, "rev-vdW-DF2": -0.66, "RPBE": 0.04, "ωB97M-V": -0.72, "r²SCAN+rVV10 on a finer k-mesh": -0.73}, "agreement": "The 4 methods with dispersion agree on the sign, and span 0.08 eV, or 11% of r²SCAN+rVV10's value. RPBE, without dispersion, has the opposite sign to r²SCAN+rVV10."}, {"quantity": "energy for the atom to leave with its ligands", "definition": "[the surface with 1 SMe₂ on its Zn atom] → [the surface without its Zn atom and 2 Cl] + ZnCl₂(SMe₂)", "eV": {"r²SCAN+rVV10": 2.44, "HSE06-D3(BJ)": 2.53, "rev-vdW-DF2": 2.15, "RPBE": 0.68, "ωB97M-V": 2.46, "r²SCAN+rVV10 on a finer k-mesh": 2.42}, "agreement": "The 4 methods with dispersion agree on the sign, and span 0.38 eV, or 16% of r²SCAN+rVV10's value. RPBE, without dispersion, has the same sign as r²SCAN+rVV10."}, {"quantity": "energy for the atom to leave as its plain halide", "definition": "[the starting surface] → [the surface without its Zn atom and 2 Cl] + ZnCl₂", "eV": {"r²SCAN+rVV10": 2.59, "HSE06-D3(BJ)": 2.62, "rev-vdW-DF2": 2.22, "RPBE": 1.17, "ωB97M-V": 2.52, "r²SCAN+rVV10 on a finer k-mesh": 2.58}, "agreement": "The 4 methods with dispersion agree on the sign, and span 0.40 eV, or 15% of r²SCAN+rVV10's value. RPBE, without dispersion, has the same sign as r²SCAN+rVV10."}, {"quantity": "energy of the whole removal from this site", "definition": "[the starting surface] + SMe₂ → [the surface without its Zn atom and 2 Cl] + ZnCl₂(SMe₂)", "eV": {"r²SCAN+rVV10": 1.7, "HSE06-D3(BJ)": 1.79, "rev-vdW-DF2": 1.49, "RPBE": 0.72, "ωB97M-V": 1.74, "r²SCAN+rVV10 on a finer k-mesh": 1.69}, "agreement": "The 4 methods with dispersion agree on the sign, and span 0.30 eV, or 18% of r²SCAN+rVV10's value. RPBE, without dispersion, has the same sign as r²SCAN+rVV10."}, {"quantity": "energy of the vacancy's healing", "definition": "[the surface without its Zn atom and 2 Cl] → [the surface without its Zn atom and 2 Cl, with its other metal atoms free to change sites]", "eV": {"r²SCAN+rVV10": -0.78, "HSE06-D3(BJ)": -0.8, "rev-vdW-DF2": -0.72, "RPBE": -0.49, "ωB97M-V": -0.75, "r²SCAN+rVV10 on a finer k-mesh": -0.77}, "agreement": "The 4 methods with dispersion agree on the sign, and span 0.08 eV, or 10% of r²SCAN+rVV10's value. RPBE, without dispersion, has the same sign as r²SCAN+rVV10."}, {"quantity": "energy of the whole removal from the bulk crystal", "definition": "[one Zn atom's share of the bulk crystal] + SMe₂ → ZnCl₂(SMe₂)", "eV": {"r²SCAN+rVV10": 0.73, "HSE06-D3(BJ)": 0.79, "rev-vdW-DF2": 0.58, "RPBE": -0.01, "ωB97M-V": 0.79}, "agreement": "The 4 methods with dispersion agree on the sign, and span 0.21 eV, or 29% of r²SCAN+rVV10's value."}], "notes": ["The energies of leaving and removal are to the vacancy at the atom's own site. Adding the energy of healing gives them once its neighbours have moved."], "states": {"about": "All of these are r²SCAN+rVV10's, unless a key names another method. An atom's number is its place in the cell, and a bonded neighbour is any atom within about 1.3 times the sum of the covalent radii. A slab's gap and edges are those of the whole thin slab at its k-points, surface states and underside included, so they aren't the material's own. Where a molecule has no bound empty level, its LUMO is a state of its box. The dipole is the whole cell's, and is positive where its positive end is on top. Numbers differ from state to state. Positions are those of the reacting atom, its ligands and their bonded neighbours, or of the atoms around a vacancy, with the vacuum along +z.", "each": [{"state": "the starting surface", "formula": "Zn₂₄Cl₄₈", "bonded_neighbours_Å": {"Zn21": "Cl45 2.27, Cl48 2.27, Cl63 2.29, Cl62 2.31"}, "bonds_that_tie_it_to_the_surface_Å": {"Zn21": [2.27, 2.27, 2.29, 2.31]}, "bader_charges_e": {"Zn21": 1.19}, "gap_eV": {"r²SCAN+rVV10": 3.82, "HSE06-D3(BJ)": 4.74}, "band_edges_from_the_vacuum_eV": {"r²SCAN+rVV10": {"highest_filled": -7.2, "lowest_empty": -3.38}, "HSE06-D3(BJ)": {"highest_filled": -7.83, "lowest_empty": -3.09}}, "dipole_e_Å": 0.49, "positions_Å": "Zn21 11.65 11.70 14.50; Cl45 13.78 12.43 14.23; Cl48 10.77 11.55 12.42; Cl62 10.35 13.33 15.52; Cl63 11.75 9.76 15.71"}, {"state": "the surface with 1 SMe₂ on its Zn atom", "formula": "Zn₂₄C₂H₆SCl₄₈", "other_starts_relaxed_by_dft_lie_higher_by_eV": [0.06], "bonded_neighbours_Å": {"Zn21": "Cl45 2.34, Cl62 2.39, Cl63 2.40, Cl48 2.44, S73 2.48"}, "bonds_that_tie_it_to_the_surface_Å": {"Zn21": [2.34, 2.39, 2.4, 2.44]}, "ligands'_bonds_to_metal_atoms_Å": ["SMe₂: S73–Zn21 2.48"], "rise_from_its_starting_place_Å": 0.57, "bader_charges_e": {"Zn21": 1.18, "S73": 0.01, "sum over the ligands": 0.17}, "gap_eV": {"r²SCAN+rVV10": 3.78, "HSE06-D3(BJ)": 4.64}, "band_edges_from_the_vacuum_eV": {"r²SCAN+rVV10": {"highest_filled": -6.68, "lowest_empty": -2.89}, "HSE06-D3(BJ)": {"highest_filled": -7.25, "lowest_empty": -2.61}}, "dipole_e_Å": 0.98, "positions_Å": "Zn21 11.84 11.86 15.08; Cl45 13.88 12.39 14.06; Cl48 10.86 11.69 12.85; Cl62 10.25 13.53 15.72; Cl63 11.57 9.56 15.71; S73 12.78 12.10 17.36; C74 13.53 13.74 17.40; C75 14.28 11.09 17.31; H76 12.72 14.47 17.36; H77 14.19 13.88 16.55; H78 14.08 13.86 18.33; H79 13.97 10.05 17.26; H80 14.85 11.27 18.22; H81 14.87 11.34 16.43"}, {"state": "SMe₂", "formula": "C₂H₆S", "bader_charges_e": {"S1": 0.01}}, {"state": "the surface without its Zn atom and 2 Cl", "formula": "Zn₂₃Cl₄₆", "other_starts_relaxed_by_dft_lie_higher_by_eV": [0.04, 0.05, 0.1, 0.15, 0.31], "bonded_neighbours_Å": {"Cl47": "Zn15 2.44, Zn20 2.44, Zn19 2.46", "Cl44": "Zn15 2.26, Zn16 2.30", "Zn15": "Cl40 2.25, Cl41 2.26, Cl44 2.26, Cl47 2.44", "Zn19": "Cl57 2.24, Cl51 2.25, Cl55 2.25, Cl47 2.46", "Zn16": "Cl39 2.25, Cl60 2.26, Cl44 2.30, Cl59 2.32", "Zn11": "Cl38 2.26, Cl45 2.29, Cl58 2.29, Cl35 2.30", "Cl60": "Zn16 2.26, Zn9 2.28", "Zn9": "Cl33 2.26, Cl60 2.28, Cl42 2.30, Cl56 2.31"}, "gap_eV": {"r²SCAN+rVV10": 3.77, "HSE06-D3(BJ)": 4.7}, "dipole_e_Å": 0.41, "positions_Å": "Zn9 18.07 11.44 13.93; Zn11 4.97 19.63 13.51; Zn15 12.40 14.30 13.36; Zn16 15.79 14.43 14.36; Zn19 8.75 14.84 13.84; Cl44 13.97 13.02 14.37; Cl47 10.38 13.01 13.81; Cl60 17.35 13.09 15.32"}, {"state": "ZnCl₂(SMe₂)", "formula": "ZnC₂H₆SCl₂", "bonded_neighbours_Å": {"Zn1": "Cl2 2.12, Cl3 2.12, S4 2.40"}, "bader_charges_e": {"Zn1": 1.07, "Cl2": -0.63, "Cl3": -0.63, "S4": -0.01}, "homo_lumo_gap_eV": {"r²SCAN+rVV10": 5.58, "HSE06-D3(BJ)": 6.27}, "positions_Å": "Zn1 7.48 7.83 8.19; Cl2 7.23 8.62 6.24; Cl3 8.14 6.14 9.30; S4 6.90 9.54 9.77; C5 8.17 9.32 11.03; C6 7.46 11.03 8.92; H7 7.99 8.35 11.49; H8 9.16 9.32 10.58; H9 8.08 10.11 11.77; H10 6.83 11.15 8.05; H11 7.35 11.88 9.59; H12 8.49 10.92 8.60"}, {"state": "ZnCl₂", "formula": "ZnCl₂", "bonded_neighbours_Å": {"Zn1": "Cl3 2.05, Cl2 2.05"}, "bader_charges_e": {"Zn1": 1.09, "Cl3": -0.55}}, {"state": "the surface without its Zn atom and 2 Cl, with its other metal atoms free to change sites", "formula": "Zn₂₃Cl₄₆", "other_starts_relaxed_by_dft_lie_higher_by_eV": [0.44, 0.49], "bonded_neighbours_Å": {"Zn15": "Cl60 2.26, Cl59 2.27, Cl39 2.27, Cl40 2.28", "Cl60": "Zn20 2.25, Zn15 2.26", "Cl59": "Zn15 2.27, Zn19 2.27", "Zn20": "Cl60 2.25, Cl47 2.27, Cl49 2.27, Cl46 2.28", "Zn11": "Cl43 2.25, Cl45 2.27, Cl52 2.28, Cl56 2.31", "Cl45": "Zn10 2.27, Zn11 2.27", "Zn14": "Cl48 2.27, Cl38 2.28, Cl61 2.30, Cl58 2.31", "Zn10": "Cl51 2.25, Cl32 2.26, Cl45 2.27, Cl33 2.27"}, "gap_eV": {"r²SCAN+rVV10": 3.81, "HSE06-D3(BJ)": 4.74}, "dipole_e_Å": 0.57}]}, "run_times": ["r²SCAN+rVV10 relaxation in our DFT code, with the learned potential PET-MAD choosing the steps, 13 runs (69 to 81 atoms): 26 to 133 s each on 16 vCPUs (AMD EPYC, Intel Xeon).", "r²SCAN+rVV10 single point in our DFT code, with a search for lower electronic states, 17 runs (69 to 81 atoms): 45 to 351 s each on 16 vCPUs (AMD EPYC, AMD EPYC 9755, Intel Xeon, Intel Xeon 6975P-C).", "search for low forms with the learned potential PET-MAD and D3(BJ), 5 runs (69 to 81 atoms): 638 to 3,080 s each on 16 vCPUs (AMD EPYC, Intel Xeon).", "search for low forms with the learned potential PET-MAD and D3(BJ) (72 atoms): 1,075 s on 32 vCPUs (AMD EPYC).", "rev-vdW-DF2 single point in our DFT code, with a search for lower electronic states, 4 runs (69 to 81 atoms): 39 to 101 s each on 16 vCPUs (AMD EPYC, AMD EPYC 9755, Intel Xeon).", "RPBE single point in our DFT code, with a search for lower electronic states, 4 runs (69 to 81 atoms): 20 to 52 s each on 16 vCPUs (AMD EPYC, Intel Xeon).", "HSE06-D3(BJ) single point in our DFT code, with a search for lower electronic states, 2 runs (72 to 81 atoms): 16 to 17 s each on one H100.", "ωB97M-V single point in our DFT code, with a search for lower electronic states, 2 runs (69 to 72 atoms): 34 to 36 s each on one H200.", "ωB97M-V single point in our DFT code, with a search for lower electronic states (81 atoms): 45 s on one H100.", "search for a molecule's low forms with the learned potential OrbMol-v2, 3 runs (3 to 12 atoms): 12 to 26 s each on 8 vCPUs (AMD EPYC, Intel Xeon).", "r²SCAN+rVV10 relaxation of a molecule in our DFT code, with the learned potential OrbMol-v2 choosing the steps, 3 runs (3 to 12 atoms): 16 to 35 s each on 16 vCPUs (AMD EPYC).", "r²SCAN+rVV10 single point of a molecule in our DFT code, with a search for lower electronic states, 6 runs (3 to 12 atoms): 41 to 170 s each on 8 vCPUs (AMD EPYC, AMD EPYC 9755, Intel Xeon).", "rev-vdW-DF2 single point of a molecule in our DFT code, with a search for lower electronic states, 3 runs (3 to 12 atoms): 22 to 59 s each on 8 vCPUs (AMD EPYC, Intel Xeon).", "RPBE single point of a molecule in our DFT code, with a search for lower electronic states, 3 runs (3 to 12 atoms): 10 to 36 s each on 8 vCPUs (AMD EPYC, Intel Xeon).", "HSE06-D3(BJ) single point of a molecule in our DFT code, with a search for lower electronic states, 2 runs (3 to 9 atoms): 24 to 29 s each on 8 vCPUs (AMD EPYC).", "ωB97M-V single point of a molecule in our DFT code, with a search for lower electronic states, 2 runs (3 to 9 atoms): 72 to 81 s each on 8 vCPUs (AMD EPYC).", "HSE06-D3(BJ) single point in our DFT code, with a search for lower electronic states (69 atoms): 200 s on 16 vCPUs (AMD EPYC).", "ωB97M-V single point in our DFT code, with a search for lower electronic states (69 atoms): 724 s on 16 vCPUs (AMD EPYC).", "HSE06-D3(BJ) single point of a molecule in our DFT code, with a search for lower electronic states (12 atoms): 13 s on one H100.", "ωB97M-V single point of a molecule in our DFT code, with a search for lower electronic states (12 atoms): 25 s on one H100.", "HSE06-D3(BJ) single point in our DFT code, with a search for lower electronic states (69 atoms): 14 s on one H200.", "r²SCAN+rVV10 single point of the bulk crystal in our DFT code, with a search for lower electronic states (12 atoms): 8 s on 16 vCPUs (AMD EPYC).", "rev-vdW-DF2 single point of the bulk crystal in our DFT code, with a search for lower electronic states (12 atoms): 7 s on 16 vCPUs (AMD EPYC).", "RPBE single point of the bulk crystal in our DFT code, with a search for lower electronic states (12 atoms): 6 s on 16 vCPUs (AMD EPYC).", "HSE06-D3(BJ) single point of the bulk crystal in our DFT code, with a search for lower electronic states (12 atoms): 15 s on one H200.", "ωB97M-V single point of the bulk crystal in our DFT code, with a search for lower electronic states (12 atoms): 20 s on one H200."]}